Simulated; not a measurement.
{"formula": "C12H17MnN3", "space_group": "P-1", "property": "magnetic ground state among collinear orders", "method": {"name": "r²SCAN+rVV10", "program": "dft", "known_error": "On insulators without a U in our tests, it told rightly whether a magnet has a net moment or is an antiferromagnet in 124 of 135, missed measured ordered moments by 0.4 μB on average, and gave an order to 9 of 22 that really have none. Its competing phases and elements may have used any of our builds. Put on one zero, their energies agreed within 0.13 meV per atom in nine of ten, but about one magnetic run in fifty ended in another state."}, "notes": ["The moments are spins alone, and a site's is that within a sphere whose radius is about 0.4 of its atom's shortest bond.", "Without a U, the gap in r²SCAN+rVV10 of a compound with moments on an open d shell can be several times too narrow."], "caution": "Some of these results are doubtful; see the notes after them.", "values": {"magnetic_order": "antiferromagnetic", "kind_of_order_is_decided_in_this_method": true, "net_moment_μB_per_formula_unit": 0.0, "site_moments_μB": {"Mn": [4.02, -4.02]}, "list_of_orders": [{"order": "spins opposed in all of the Mn–Mn pairs at 3.02 Å, none at 6.59 Å, all at 7.09 Å and all at 8.27 Å", "energy_meV_per_magnetic_atom": -30}, {"order": "spins opposed in all of the Mn–Mn pairs at 3.02 Å, none at 6.59 Å, all at 7.09 Å and none at 8.27 Å", "energy_meV_per_magnetic_atom": -30}, {"order": "spins opposed in all of the Mn–Mn pairs at 3.02 Å, none at 6.59 Å, none at 7.09 Å and none at 8.27 Å", "energy_meV_per_magnetic_atom": -30}, {"order": "spins opposed in all of the Mn–Mn pairs at 3.02 Å, none at 6.59 Å, none at 7.09 Å and all at 8.27 Å", "energy_meV_per_magnetic_atom": -30}, {"order": "the ground state's order (spins opposed in all of the Mn–Mn pairs at 3.02 Å, all at 6.59 Å, all at 7.09 Å and all at 8.27 Å)", "energy_meV_per_magnetic_atom": -30}, {"order": "parallel spins", "energy_meV_per_magnetic_atom": 0}]}, "structure": {"cell": {"a": 7.93, "b": 8.844, "c": 9.184, "alpha": 78.08, "beta": 67.36, "gamma": 82.25}, "sites": [["N", "2i", 0.0126, 0.3149, 0.2209], ["N", "2i", 0.1633, 0.6208, 0.928], ["N", "2i", 0.2887, 0.7718, 0.6684], ["H", "2i", 0.0516, 0.0607, 0.8732], ["H", "2i", 0.0967, 0.8542, 0.3882], ["H", "2i", 0.1326, 0.138, 0.3464], ["H", "2i", 0.1304, 0.3243, 0.3854], ["H", "2i", 0.1046, 0.315, 0.6469], ["H", "2i", 0.1957, 0.6744, 0.4524], ["H", "2i", 0.1974, 0.9811, 0.5573], ["H", "2i", 0.2618, 0.7801, 0.0142], ["H", "2i", 0.3144, 0.0356, 0.9967], ["H", "2i", 0.3208, 0.5831, 0.0689], ["H", "2i", 0.387, 0.8782, 0.4317], ["H", "2i", 0.4033, 0.4434, 0.6238], ["H", "2i", 0.4382, 0.9188, 0.7175], ["H", "2i", 0.4098, 0.2775, 0.1438], ["H", "2i", 0.4318, 0.2041, 0.4224], ["H", "2i", 0.4701, 0.4283, 0.2116], ["H", "2i", 0.4641, 0.7319, 0.1619], ["Mn", "2i", 0.1388, 0.3754, 0.9663], ["C", "2i", 0.048, 0.247, 0.3648], ["C", "2i", 0.1271, 0.784, 0.4892], ["C", "2i", 0.1488, 0.6963, 0.7869], ["C", "2i", 0.1618, 0.1371, 0.8356], ["C", "2i", 0.1907, 0.2701, 0.715], ["C", "2i", 0.2551, 0.8651, 0.5308], ["C", "2i", 0.2991, 0.124, 0.901], ["C", "2i", 0.3047, 0.669, 0.9701], ["C", "2i", 0.3469, 0.3392, 0.7042], ["C", "2i", 0.414, 0.2493, 0.8201], ["C", "2i", 0.453, 0.8012, 0.6911], ["C", "2i", 0.4836, 0.6847, 0.8262]], "relaxed_in": "r²SCAN+rVV10", "starting_structure": "a measured one from the Crystallography Open Database"}, "ground_state": {"method": "r²SCAN+rVV10", "program": "dft", "energy_above_hull_meV_per_atom": 163}, "notes_on_the_results": {"notes": ["By their coarse meshes of k-points, the list's energies can be several meV off.", "Some of its opposed spins lie within one molecule or ion, so they may only be paired there, with no long-range order.", "Its volume ends 6% smaller than in the measured structure from which it began. The calculation leaves out thermal and zero-point expansion.", "Spins are opposed in all of the Mn–Mn pairs at 2.88 Å. The spins form alternating (1 −1 0) layers, 2.6 to 2.9 Å apart.", "This is the lowest state found from 16 collinear starts. The list's distances and energies, per Mn, are from rougher runs with fewer k-points, on the structure relaxed from parallel spins. With the two compared states relaxed and with the full k-points, this state lies 39 meV per Mn below parallel spins. The order that is lowest in the list has no final run to set against this one, so the pattern of the opposed spins is in doubt. The list leaves out further states, from −30 up."]}}